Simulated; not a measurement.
{"formula": "YbPdSn", "space_group": "P-62m", "property": "Bader charges", "method": {"name": "r²SCAN, with Bader's analysis of the density", "program": "our DFT code", "known_error": "In our tests on over 100 crystals, our DFT code's and VASP's mean charges of an element differed by 0.01 e in the median, and by about 0.3 e at most, in perchlorates, where our DFT code's match a calculation with all the electrons."}, "notes": ["Sites are numbered by element in the order of the structure's list, and are given only where an element's atoms differ by 0.05 e or more.", "A Bader charge is not an oxidation state: in a salt it's usually smaller, and in an alloy it also counts how the atoms share the space.", "Our own script averages the atoms' charges, and gives any maximum of the density on a bond between two like atoms of a non-metal or metalloid to those atoms.", "Electrons between the atoms, as in an electride, count as an atom's unless the density has a maximum there.", "The values leave out spin–orbit coupling.", "The remaining notes are on the crystal's structure and ground state.", "A real form can lie above another if it is made at high pressure or temperature. DFT can also misrank two forms, as r²SCAN puts rutile above anatase, and hcp Co above bcc.", "r²SCAN binds trivalent Yb too weakly, by about 0.6 eV for each Yb atom beyond its usual error, and divalent YbCl₂ by 0.4, in our tests against measurement. It also puts Yb's filled 4f levels too high, which narrows the gap of a compound of divalent Yb or closes it."], "caution": "The crystal's structure or ground state is in some doubt; see the notes after the results.", "values": {"mean_charges_e": {"Yb": 1.4, "Pd": -1.15, "Sn": -0.25}, "charges_of_unlike_sites_e": {"Pd1": -1.0, "Pd2": -1.22}, "mean_basin_volumes_Å3": {"Yb": 16.1, "Pd": 23.6, "Sn": 25.1}}, "structure": {"cell": {"a": 7.631, "c": 3.859}, "sites": [["Yb", "3f", 0.4035, 0, 0], ["Pd", "1a", 0, 0, 0], ["Pd", "2d", "1/3", "2/3", 0.5], ["Sn", "3g", 0.7359, 0, 0.5]], "relaxed_in": "r²SCAN", "starting_structure": "a calculated one from the Materials Project"}, "ground_state": {"method": "r²SCAN", "program": "our DFT code", "energy_above_hull_meV_per_atom": 19, "magnetic_order": "none"}, "notes_on_the_results": {"notes": ["The remaining notes are on the crystal's structure and ground state.", "The crystal lies 19 meV per atom above another structure of this formula, one from the Materials Project in space group Pnma.", "Spin–orbit coupling takes the ground state's density of states at the Fermi level from 1.07 to 2.15 per eV per atom. So large a change may come from a sharp peak, and is then unreliable."]}, "run_times": {"this_property": ["Our DFT code, r²SCAN single point with Bader charges (9 atoms, 588 k-points): 66 s on 4 vCPUs (AMD EPYC)."]}}